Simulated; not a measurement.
{"material": "amorphous SiO₂/largely crystalline HfO₂ with an oxide layer of 75% Y and 25% P", "family": "dipole layers between amorphous silica and largely crystalline hafnia", "design": {"dopant": "P", "codopant": "Y", "share": 75}, "added_cations_1e14_per_cm2": {"P": 1.81, "Y": 5.44}, "method": "Learned potentials made this structure. NEP89 quenched the two films, and PET-MAD relaxed them, and then, with every mass set to 25 u, melted the middle of the stack at 5000 K, held it at 3200 K for 4.5 ps, cooled it to 1400 K in 9 ps and then to 100 K, and relaxed it. r²SCAN at 500 eV (PAW, Γ point, dipole correction) then relaxed it for up to 12 steps, towards 0.12 eV/Å. Atoms tagged 0 stayed where the potentials put them, and those tagged 2 moved as one body. The undoped stacks' and crystalline oxides' values were calculated beforehand in the DFT code, with the same PAW files. A threshold shift is the vacuum step of a blank, which is the same stack with a layer of HfO₂, less this stack's. In trials with P alone, no chain of bonds joined the silica to the hafnia in 3 of 16 cells. The shift of such a cell is that of two separate faces with the oxide between them, and not of a bonded gate stack.", "check_against_measurements": "This method missed its check: for six elements, differences between mean shifts were 0.32 V off, where 0.25 was allowed and predicting no change gives 0.44. That supports a large change's direction, and not its size. The other quantities are unchecked. No measured shift was compared for P. Measured with Y alone, in other stacks: −0.14 V for 0.1 nm of its oxide, and −0.22 V for 0.7 nm (Zheng et al., IEEE Transactions on Electron Devices, 2022).", "limits": "There is no silicon channel, gate metal or fixed charge, and the layer was put at the interface by hand. The potentials have no explicit long-range electrostatics. PET-MAD's energies favour large dipoles more than r²SCAN's do, so it probably exaggerates differences between layers. The slab's free faces can set its gap. The melt's height is fixed by an assumed volume for each oxide, which the added thickness mostly repeats.", "note": "This is one small glass. Its step scatters from glass to glass by 0.6 to 1.2 V, depending on the layer, so only the mean of many is a prediction. A state's shares are as the DFT code divides it among the atoms, and another division would give other shares.", "zero_of_the_shifts": "The blank only adds HfO₂ to HfO₂, which should shift nothing, yet its vacuum step lies 0.26 ± 0.05 V from that of the stack with no layer, for an unknown cause. So the zero of these shifts is unsure by about that much, and those from the blank were mostly more negative than the measured ones.", "threshold_shift_of_all_cells_V": {"mean": -0.339, "standard_error": 0.076, "cells": 128, "mean_from_the_stack_with_no_layer": -0.074}, "r2SCAN": {"vacuum_step_hafnia_less_silica_eV": -1.664, "slab_gap_eV": 4.306, "highest_filled_state_shares": {"O": 0.95, "Si": 0.03, "Hf": 0.01, "Y": 0.01, "P": 0.0}, "lowest_empty_state_shares": {"O": 0.5, "Si": 0.0, "Hf": 0.45, "Y": 0.04, "P": 0.0}, "threshold_shift_V": -0.161, "largest_force_left_eV_per_angstrom": 0.048, "dopants": {"P": {"effective_coordination_number": 3.95, "oxygen_bond_angstrom": 1.542, "share_of_its_oxygens_on_Si": 0.0, "share_of_its_oxygens_on_Hf": 0.5}, "Y": {"effective_coordination_number": 4.65, "oxygen_bond_angstrom": 2.251, "share_of_its_oxygens_on_Si": 0.28, "share_of_its_oxygens_on_Hf": 0.56}}, "Si_O_Si_bridges": 46, "oxygens_on_one_Si": 4, "O_O_bonds": 0}, "structure_from_the_learned_potentials": {"cell_angstrom": [10.5, 10.5, 30.0], "elements": "O Si O O O O O O Si Si O O O Si O O O Si O O Si O O O Si Si O Si Si Si Si O O O O O O Si Si O Si O Si O O O O O Si Si O O O Si O O O Si O O Si O Si O O Si Si O O O O O Hf O O O Hf O O O O O O O O O Hf O Hf O O O O O O O Hf O O O O O Hf O Hf O O O Hf O Hf Hf Hf O O O Hf O Hf Hf O O O Hf Hf O Hf O Hf O O Hf O O O Hf O Hf Hf Hf O Hf O O O O Y O P Y P Y O Y O O O O O O O Y Y O O O", "tags": "1100001100011111010100011011000110001000100101011100010010010101011010002121112222112222121221221112211112122222121211112112212221221111121221111111111111111111111111", "positions_angstrom": [[9.08, 3.066, 12.389], [0.744, 1.198, 9.522], [7.84, 9.416, 5.95], [8.157, 5.403, 7.74], [1.144, 0.239, 6.197], [3.814, 4.537, 5.938], [7.376, 9.149, 10.452], [6.569, 0.971, 10.054], [5.002, 1.686, 6.472], [2.759, 5.348, 6.9], [5.724, 2.92, 5.727], [2.972, 2.663, 11.894], [4.787, 9.57, 10.615], [4.302, 9.413, 12.185], [7.213, 4.79, 11.72], [6.146, 7.032, 12.585], [7.448, 3.324, 9.248], [8.822, 4.649, 11.73], [1.737, 1.59, 8.319], [3.352, 0.215, 12.697], [8.158, 5.497, 6.112], [0.932, 2.723, 5.999], [3.029, 6.828, 6.319], [9.286, 4.866, 10.179], [8.653, 9.411, 11.426], [9.995, 9.21, 9.003], [9.854, 8.73, 10.545], [9.954, 1.793, 11.88], [6.322, 9.556, 6.516], [4.019, 7.942, 6.934], [8.679, 4.283, 8.79], [5.382, 5.9, 10.246], [9.536, 5.458, 12.879], [1.177, 5.092, 6.799], [6.14, 9.698, 8.134], [0.122, 8.522, 5.954], [0.802, 1.482, 12.788], [4.744, 5.787, 8.796], [5.435, 4.437, 6.181], [9.903, 0.354, 9.052], [5.862, 5.654, 11.785], [5.652, 0.36, 5.856], [0.051, 3.935, 6.577], [5.254, 2.25, 13.129], [9.838, 3.474, 7.972], [5.104, 3.047, 10.459], [8.956, 8.503, 7.99], [0.025, 2.327, 10.441], [2.238, 1.222, 12.004], [6.134, 2.377, 9.407], [4.578, 7.365, 8.371], [5.369, 8.294, 6.102], [9.338, 4.465, 5.623], [6.797, 8.298, 13.403], [8.583, 6.984, 5.712], [2.973, 9.179, 6.844], [1.787, 0.512, 10.599], [1.333, 9.26, 6.801], [5.412, 1.902, 8.018], [4.684, 4.728, 12.43], [9.041, 8.372, 6.368], [3.513, 8.134, 12.702], [1.845, 1.586, 6.699], [8.273, 8.683, 12.807], [5.596, 4.886, 7.743], [4.544, 3.141, 12.009], [6.155, 9.939, 9.76], [3.397, 1.702, 6.29], [8.354, 1.211, 17.996], [3.217, 5.222, 8.483], [0.969, 8.95, 8.357], [6.674, 5.241, 5.482], [6.494, 7.731, 24.091], [4.315, 9.361, 16.002], [10.45, 5.993, 24.465], [3.594, 4.484, 18.761], [5.211, 8.002, 20.278], [2.952, 1.29, 16.072], [2.392, 9.489, 24.512], [5.196, 9.48, 24.461], [2.71, 4.234, 22.688], [10.491, 4.245, 22.501], [9.74, 7.196, 18.623], [5.482, 2.558, 19.01], [2.392, 5.983, 24.506], [7.966, 0.735, 22.7], [6.492, 0.732, 24.088], [7.638, 9.485, 24.518], [0.048, 3.983, 20.35], [10.497, 0.736, 22.504], [9.233, 5.991, 20.912], [10.442, 2.496, 24.455], [2.716, 0.734, 22.696], [1.645, 8.782, 15.787], [5.247, 7.726, 22.503], [7.969, 7.739, 22.707], [2.672, 10.082, 16.955], [9.042, 2.649, 20.861], [4.164, 6.108, 20.773], [5.24, 4.231, 22.495], [2.386, 2.488, 24.506], [1.182, 2.505, 19.759], [7.666, 2.768, 19.326], [7.073, 0.967, 20.224], [3.362, 2.768, 17.554], [10.499, 7.75, 22.512], [6.988, 6.088, 17.462], [7.963, 4.24, 22.695], [3.83, 5.983, 22.978], [7.633, 2.485, 24.506], [9.081, 5.989, 22.991], [1.242, 4.237, 24.084], [7.889, 9.774, 19.245], [5.245, 0.727, 22.5], [9.514, 9.391, 20.541], [5.195, 5.976, 24.457], [2.746, 6.408, 19.106], [9.195, 4.244, 18.861], [0.093, 7.539, 20.421], [8.126, 6.005, 19.094], [5.191, 2.484, 24.454], [1.233, 5.675, 20.244], [1.842, 8.166, 19.756], [1.248, 7.739, 24.094], [1.243, 0.738, 24.089], [7.178, 7.762, 19.884], [3.832, 9.484, 22.983], [7.638, 5.982, 24.516], [9.076, 2.489, 22.981], [3.962, 2.435, 20.942], [10.448, 9.497, 24.475], [3.827, 2.485, 22.977], [4.715, 3.229, 16.25], [4.866, 6.436, 15.794], [3.316, 0.826, 18.693], [5.996, 4.843, 16.159], [6.785, 4.59, 19.952], [6.488, 4.233, 24.083], [5.039, 0.813, 20.141], [9.085, 9.489, 22.995], [2.717, 7.736, 22.7], [4.866, 4.134, 20.31], [0.85, 10.077, 18.026], [8.188, 9.075, 17.451], [7.207, 4.632, 14.744], [6.732, 1.018, 16.03], [6.046, 8.151, 16.859], [1.773, 6.358, 17.332], [7.872, 1.851, 16.607], [10.26, 8.474, 16.926], [1.385, 5.269, 16.265], [1.341, 0.432, 20.0], [6.984, 8.128, 14.955], [9.218, 4.174, 14.606], [10.366, 5.377, 16.089], [9.002, 2.102, 15.64], [5.682, 9.565, 13.141], [2.096, 5.62, 14.972], [5.822, 9.669, 19.0], [9.056, 0.451, 11.786], [1.793, 3.876, 16.81], [4.91, 1.041, 14.797], [3.252, 7.5, 14.755], [4.376, 7.498, 18.556], [7.348, 3.219, 17.188], [4.063, 9.581, 20.883]]}, "structure_after_r2SCAN": {"cell_angstrom": [10.5, 10.5, 30.0], "elements": "O Si O O O O O O Si Si O O O Si O O O Si O O Si O O O Si Si O Si Si Si Si O O O O O O Si Si O Si O Si O O O O O Si Si O O O Si O O O Si O O Si O Si O O Si Si O O O O O Hf O O O Hf O O O O O O O O O Hf O Hf O O O O O O O Hf O O O O O Hf O Hf O O O Hf O Hf Hf Hf O O O Hf O Hf Hf O O O Hf Hf O Hf O Hf O O Hf O O O Hf O Hf Hf Hf O Hf O O O O Y O P Y P Y O Y O O O O O O O Y Y O O O", "tags": "1100001100011111010100011011000110001000100101011100010010010101011010002121112222112222121221221112211112122222121211112112212221221111121221111111111111111111111111", "positions_angstrom": [[9.069, 3.038, 12.346], [0.746, 1.187, 9.511], [7.84, 9.416, 5.95], [8.157, 5.403, 7.74], [1.144, 0.239, 6.197], [3.814, 4.537, 5.938], [7.366, 9.148, 10.415], [6.578, 0.979, 10.054], [5.002, 1.686, 6.472], [2.759, 5.348, 6.9], [5.724, 2.92, 5.727], [2.955, 2.593, 11.864], [4.763, 9.588, 10.546], [4.255, 9.335, 12.082], [7.192, 4.715, 11.651], [6.119, 6.969, 12.498], [7.448, 3.324, 9.248], [8.801, 4.627, 11.705], [1.737, 1.59, 8.319], [3.313, 0.129, 12.661], [8.158, 5.497, 6.112], [0.932, 2.723, 5.999], [3.029, 6.828, 6.319], [9.298, 4.866, 10.173], [8.632, 9.399, 11.395], [9.995, 9.21, 9.003], [9.85, 8.722, 10.541], [9.948, 1.761, 11.861], [6.322, 9.556, 6.516], [4.019, 7.942, 6.934], [8.679, 4.283, 8.79], [5.356, 5.864, 10.244], [9.448, 5.43, 12.896], [1.177, 5.092, 6.799], [6.14, 9.698, 8.134], [0.122, 8.522, 5.954], [0.787, 1.423, 12.772], [4.744, 5.787, 8.796], [5.435, 4.437, 6.181], [9.903, 0.354, 9.052], [5.844, 5.57, 11.757], [5.652, 0.36, 5.856], [0.051, 3.935, 6.577], [5.267, 2.144, 13.01], [9.838, 3.474, 7.972], [5.07, 3.042, 10.405], [8.956, 8.503, 7.99], [0.045, 2.312, 10.442], [2.212, 1.162, 11.978], [6.137, 2.376, 9.393], [4.578, 7.365, 8.371], [5.369, 8.294, 6.102], [9.338, 4.465, 5.623], [6.749, 8.223, 13.319], [8.583, 6.984, 5.712], [2.973, 9.179, 6.844], [1.769, 0.458, 10.574], [1.333, 9.26, 6.801], [5.412, 1.902, 8.018], [4.664, 4.653, 12.415], [9.041, 8.372, 6.368], [3.452, 8.036, 12.489], [1.845, 1.586, 6.699], [8.221, 8.655, 12.754], [5.596, 4.886, 7.743], [4.527, 3.076, 11.953], [6.151, 9.956, 9.739], [3.397, 1.702, 6.29], [8.237, 0.986, 17.701], [3.217, 5.222, 8.483], [0.969, 8.95, 8.357], [6.674, 5.241, 5.482], [6.344, 7.461, 23.77], [4.099, 9.13, 15.778], [10.3, 5.722, 24.144], [3.426, 4.247, 18.459], [5.078, 7.739, 19.999], [2.736, 1.087, 15.786], [2.242, 9.219, 24.191], [5.047, 9.21, 24.14], [2.56, 3.963, 22.367], [10.341, 3.974, 22.181], [9.586, 6.92, 18.312], [5.28, 2.305, 18.673], [2.242, 5.713, 24.185], [7.816, 0.464, 22.38], [6.342, 0.462, 23.767], [7.488, 9.215, 24.197], [-0.123, 3.726, 20.01], [10.347, 0.465, 22.184], [9.073, 5.718, 20.595], [10.292, 2.226, 24.135], [2.566, 0.464, 22.376], [1.43, 8.557, 15.45], [5.097, 7.455, 22.182], [7.819, 7.468, 22.386], [2.422, 9.866, 16.627], [8.886, 2.388, 20.532], [4.004, 5.844, 20.478], [5.09, 3.96, 22.174], [2.236, 2.218, 24.186], [1.006, 2.257, 19.387], [7.489, 2.524, 19.009], [6.881, 0.742, 19.906], [3.168, 2.516, 17.288], [10.349, 7.48, 22.191], [6.777, 5.839, 17.201], [7.813, 3.97, 22.374], [3.68, 5.712, 22.657], [7.483, 2.215, 24.186], [8.931, 5.718, 22.67], [1.092, 3.967, 23.764], [7.738, 9.542, 18.963], [5.096, 0.457, 22.179], [9.382, 9.153, 20.232], [5.045, 5.706, 24.136], [2.605, 6.172, 18.814], [9.019, 3.996, 18.534], [-0.06, 7.269, 20.099], [7.958, 5.76, 18.796], [5.041, 2.213, 24.133], [1.065, 5.421, 19.918], [1.683, 7.921, 19.456], [1.098, 7.468, 23.774], [1.093, 0.467, 23.769], [7.042, 7.515, 19.604], [3.682, 9.214, 22.663], [7.488, 5.711, 24.195], [8.926, 2.219, 22.661], [3.797, 2.171, 20.621], [10.298, 9.226, 24.155], [3.677, 2.214, 22.656], [4.53, 2.972, 15.983], [4.679, 6.244, 15.515], [3.113, 0.547, 18.381], [5.77, 4.64, 15.889], [6.609, 4.332, 19.633], [6.338, 3.962, 23.762], [4.848, 0.545, 19.806], [8.935, 9.218, 22.675], [2.567, 7.466, 22.379], [4.694, 3.873, 19.997], [0.618, 9.79, 17.711], [8.046, 8.835, 17.206], [7.022, 4.51, 14.512], [6.625, 0.739, 15.76], [5.836, 7.939, 16.644], [1.772, 6.171, 16.983], [7.744, 1.605, 16.314], [10.048, 8.162, 16.567], [1.278, 5.08, 15.968], [1.066, 0.16, 19.666], [6.944, 7.967, 14.852], [9.036, 4.045, 14.532], [10.258, 5.301, 15.898], [8.867, 1.886, 15.348], [5.615, 9.465, 13.065], [1.93, 5.367, 14.635], [5.681, 9.402, 18.702], [9.036, 0.432, 11.77], [1.62, 3.677, 16.514], [4.763, 0.89, 14.607], [3.059, 7.288, 14.473], [4.249, 7.22, 18.29], [7.188, 2.972, 16.868], [3.924, 9.304, 20.57]]}, "run_times": ["melt and quench of 2 cells with the learned potential PET-MAD, 64 runs (166 atoms): 2,109 to 5,119 s each on 4 vCPUs (AMD EPYC, Intel Xeon).", "r²SCAN relaxation, 128 runs (166 atoms): 110 to 1,414 s each on 16 vCPUs (AMD EPYC, Intel Xeon).", "HSE06 single point, 4 runs (166 atoms): 738 to 1,141 s each on 16 vCPUs (Intel Xeon)."]}